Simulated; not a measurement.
{"formula": "SrTa2V2O11", "space_group": "Cm", "property": "Seebeck coefficient against doping and temperature", "of": {"carriers": "electrons"}, "method": {"name": "Boltzmann equation at a constant relaxation time, on HSE06's bands with spin–orbit coupling, as our own script fitted them to its levels and r²SCAN's", "program": "The DFT code and BoltzTraP2 26.3.1", "known_error": "In our only tests with gaps over 1 eV in r²SCAN, on three oxides and TiCoSb, whose gaps reach 2.2 eV, it fell short of all 14 measured coefficients, typically by a third. Our checks add no k-points between the lines that a note describes, so a value can occasionally be off by several times what they show, above all where many bands cross near an edge, as in a supercell."}, "notes": ["Each mass is that of one parabolic band with as many electrons and the same conductivity or Seebeck coefficient.", "The values without an axis are for grains of all orientations side by side. In so low a symmetry the axes are the conductivity's principal ones, which are found anew at each doping and temperature.", "While one sign of carrier conducts, the coefficient depends on how the relaxation time changes with energy, and not on its length. The second set of values has scattering in proportion to the density of states, which in doped crystals missed measurements by more, nearly always falling short, and sometimes had the wrong sign.", "Doping only moves the Fermi level in the static crystal's bands, which is crude at 10²¹ per cm³. Phonon drag and polarons are left out, and whether the crystal can be so doped or so heated isn't calculated.", "The remaining notes are on the crystal's structure and ground state.", "In our tests on thirteen oxides of pentavalent V, the gap in r²SCAN was from 13% narrower than the measured one to 30% wider, and more often wider."], "caution": "Some of these results are doubtful; see the notes after them.", "values": {"net_doping_per_cm3": [1e+18, 1e+19, 1e+20, 1e+21], "seebeck_coefficient_microvolt_per_K": {"300 K": [-511, -316, -140, -50], "600 K": [-619, -421, -233, -106], "900 K": [-696, -498, -305, -147]}, "seebeck_coefficient_with_scattering_by_density_of_states_microvolt_per_K": {"300 K": [-452, -256, -83, 18], "600 K": [-543, -346, -156, -11], "900 K": [-607, -409, -215, -52]}, "seebeck_coefficient_by_axis_microvolt_per_K": {"best conducting": {"300 K": [-518, -322, -147, -48], "600 K": [-624, -427, -238, -103], "900 K": [-698, -500, -307, -145]}, "second": {"300 K": [-511, -316, -141, -56], "600 K": [-623, -426, -239, -116], "900 K": [-704, -506, -314, -157]}, "third": {"300 K": [-485, -288, -103, -28], "600 K": [-566, -368, -176, -43], "900 K": [-627, -429, -235, -73]}}, "conductivity_over_relaxation_time_1e18_per_ohm_m_s": {"300 K": [0.025, 0.24, 2.2, 12], "600 K": [0.018, 0.18, 1.7, 11], "900 K": [0.014, 0.14, 1.3, 9.8]}, "conductivity_over_relaxation_time_by_axis_1e18_per_ohm_m_s": {"best conducting": {"300 K": [0.036, 0.36, 3.4, 20], "600 K": [0.029, 0.29, 2.7, 18], "900 K": [0.022, 0.22, 2.1, 16]}, "second": {"300 K": [0.028, 0.28, 2.5, 14], "600 K": [0.021, 0.21, 2.0, 14], "900 K": [0.016, 0.16, 1.6, 12]}, "third": {"300 K": [0.0092, 0.09, 0.7, 1.6], "600 K": [0.005, 0.05, 0.42, 1.5], "900 K": [0.0028, 0.028, 0.25, 1.2]}}, "fermi_level_above_the_conduction_band_bottom_eV": {"300 K": [-0.09, -0.03, 0.05, 0.21], "600 K": [-0.25, -0.13, 0.0, 0.18], "900 K": [-0.44, -0.26, -0.07, 0.14]}, "conductivity_mass_in_electron_masses": {"300 K": [1.1, 1.2, 1.3, 2.3], "600 K": [1.5, 1.5, 1.7, 2.5], "900 K": [2.1, 2.1, 2.2, 2.9]}, "seebeck_mass_in_electron_masses": {"300 K": [1.1, 1.2, 1.2, 1.7], "600 K": [1.3, 1.3, 1.4, 1.9], "900 K": [1.6, 1.6, 1.6, 2.0]}, "highest_power_factor_over_relaxation_time_1e10_W_per_m_K2_s": {"300 K": 4.3, "600 K": 12, "900 K": 21}, "doping_at_that_power_factor_per_cm3": {"300 K": 9e+19, "600 K": 1e+21, "900 K": 1e+21}, "seebeck_coefficient_at_that_power_factor_microvolt_per_K": {"300 K": -145, "600 K": -106, "900 K": -147}, "gap_of_these_bands_eV": 4.15}, "structure": {"cell": {"a": 9.527, "b": 5.549, "c": 9.514, "beta": 109.22}, "sites": [["Sr", "2a", 0, 0, 0], ["Ta", "2a", 0.0859, 0, 0.3893], ["Ta", "2a", 0.8267, 0, 0.6119], ["V", "2a", 0.3656, 0, 0.1852], ["V", "2a", 0.5732, 0, 0.8155], ["O", "2a", 0.2314, 0, 0.2703], ["O", "2a", 0.2725, 0, 1.0067], ["O", "2a", 0.5995, 0, -0.0059], ["O", "2a", 0.746, 0, 0.7883], ["O", "2a", 0.9286, 0, 0.4703], ["O", "4b", 0.1931, 0.2504, 0.5156], ["O", "4b", 0.4743, 0.2596, 0.2268], ["O", "4b", 0.4739, 0.2594, 0.7453]], "relaxed_in": "r²SCAN", "starting_structure": "a calculated one from the Open Quantum Materials Database"}, "ground_state": {"method": "r²SCAN", "program": "dft", "energy_above_hull_meV_per_atom": 0, "magnetic_order": "none"}, "notes_on_the_results": {"notes": ["The bands are r²SCAN's, corrected by a fit to HSE06's own levels at 38 k-points. Near the edges the fit misses a point that is left out of it by about 2 meV, on average.", "The bands have a gap of 4.15 eV, against a gap of 3.10 eV in r²SCAN with spin–orbit coupling.", "Within 0.3 eV of their bottom, the conduction bands have minima at Γ (one valley) and at Γ (one valley, 0.19 eV higher).", "The sums count the calculated bands' states within 1.2 eV of the band edges, with BoltzTraP2's limit on the Fermi function's argument (fd._FD_XMAX) set to 60. For the second set, our script finds the mean squared velocity at each energy in bins of 0.005 meV, on up to eight randomly shifted k-meshes.", "BoltzTraP2 interpolated the bands from 366 k-points that symmetry leaves distinct, and misses further points near the edges by about 1 meV. The crystal's lattice planes lie up to 9.0 Å apart, so each k-point near a band edge was put on a line of 12 across the zone, at right angles to those planes. As a check, the sums were repeated with lines of half as many, and with a Fourier series that is smoother from one line to the next, each time with other random shifts. That changes the given tables of Seebeck coefficients and conductivities by 1% or less, with a coefficient's size taken as at least 86 μV/K and at most 500.", "The highest power factor is sought among the dopings of 10¹⁷ to 10²¹ per cm³ that give the coefficient the carriers' own sign, and leave the Fermi level within 0.5 eV of the gap. At 600 and 900 K it is still rising at one of those limits."]}, "run_times": {"this_property": ["r²SCAN+SOC single point with band energies, 7 runs (16 atoms, 32 k-points): from 16 s (bands at 8 k-points) to 93 s (bands at 84 k-points) on 16 vCPUs, summing to 6.6 min.", "Gaussian-process model of a hybrid's correction to the bands, 3 runs: 2 s each on 4 vCPUs (AMD EPYC), summing to 6 s.", "HSE06+SOC single point with band energies, 2 runs (16 atoms, 18 k-points, light settings): 3.8 min (bands at 12 k-points) and 5.5 min (bands at 18 k-points) on 16 vCPUs (AMD EPYC).", "BoltzTraP2, band interpolation and Boltzmann transport, 3 runs (16 atoms, 28 bands): from 31 s (186 irreducible k-points) to 41 s (366 irreducible k-points) on 4 vCPUs (AMD EPYC), summing to 1.8 min.", "BoltzTraP2, band interpolation and search for valleys (16 atoms, 28 bands, 121 irreducible k-points): 3 s on 4 vCPUs (AMD EPYC).", "Together these used 4.3 vCPU-hours."]}}